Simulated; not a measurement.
{"series": "on α-cristobalite SiO₂(101) with 4.9 single silanols per nm²: first Sb(OEt)₃ binds at O–H and loses OEt as EtOH; and in this step the radical R takes a hydrogen from the grafted group's OEt", "what_changes": "the radical R", "about": "These values are gathered from the members' own records, and the series may have further members that aren't given here. A pair of members is compared in the methods that have both. The methods disagree on it if two put it in opposite orders, each by more than any stated margin, and it's otherwise too close to tell if one is within that margin. Signs are counted likewise. A percentage is null where the mean size is within the margin. Agreement between methods doesn't show that they're right.", "quantities": [{"quantity": "the reaction energy, in eV", "methods_and_checks": ["Plane-wave PAW DFT on slabs in the DFT code, with no zero-point terms. A learned potential proposed the structures, r²SCAN+rVV10 converged them, and any other method is a single point on those. This sort of step hasn't been checked against measurements. Where 17 of our saddles' energies from the gas were set against experiments, mostly for small molecules on silicon and metals, r²SCAN+rVV10 was off by 0.38 eV on average (70% of their mean size), and too low in 16. On the same structures the error was 0.30 eV (55%) in rev-vdW-DF2, 0.28 eV (51%) in RPBE. RPBE has no dispersion term, so can put a state that dispersion binds, as it does a large adsorbed molecule, far too high. The methods' agreement is therefore also counted without it."], "members": [{"member": "H", "note": "Its radical was aimed by rule, with no wider search.", "r²SCAN+rVV10": -0.5, "HSE06-D3(BJ)": -0.31, "rev-vdW-DF2": -0.57, "RPBE": -0.56, "ωB97M-V": -0.29}, {"member": "O", "r²SCAN+rVV10": -0.55, "HSE06-D3(BJ)": -0.37, "rev-vdW-DF2": -0.56, "RPBE": -0.61, "ωB97M-V": -0.25}], "agreement": {"margin": 0.03, "all methods but RPBE": {"on_each_member's_sign": {"agree": 2, "disagree": 0}, "on_each_pair's_order": {"agree": 0, "disagree": 1}}, "all methods": {"on_each_member's_sign": {"agree": 2, "disagree": 0}, "on_each_pair's_order": {"agree": 0, "disagree": 1}}, "HSE06-D3(BJ) against r²SCAN+rVV10": {"on_each_member's_sign": {"agree": 2, "disagree": 0}, "on_each_pair's_order": {"agree": 1, "disagree": 0}, "mean_difference": 0.185, "mean_absolute_difference_as_percent_of_the_mean_size": 35.2, "mean_absolute_difference_in_changes_between_members_as_percent_of_their_mean_size": 20.0}, "rev-vdW-DF2 against r²SCAN+rVV10": {"on_each_member's_sign": {"agree": 2, "disagree": 0}, "on_each_pair's_order": {"agree": 0, "disagree": 0, "too_close_to_tell": 1}, "mean_difference": -0.04, "mean_absolute_difference_as_percent_of_the_mean_size": 7.6, "mean_absolute_difference_in_changes_between_members_as_percent_of_their_mean_size": 120.0}, "ωB97M-V against r²SCAN+rVV10": {"on_each_member's_sign": {"agree": 2, "disagree": 0}, "on_each_pair's_order": {"agree": 0, "disagree": 1}, "mean_difference": 0.255, "mean_absolute_difference_as_percent_of_the_mean_size": 48.6, "mean_absolute_difference_in_changes_between_members_as_percent_of_their_mean_size": 180.0}, "RPBE against r²SCAN+rVV10": {"on_each_member's_sign": {"agree": 2, "disagree": 0}, "on_each_pair's_order": {"agree": 1, "disagree": 0}, "mean_difference": -0.06, "mean_absolute_difference_as_percent_of_the_mean_size": 11.4, "mean_absolute_difference_in_changes_between_members_as_percent_of_their_mean_size": 0.0}}}]}